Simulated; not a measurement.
{"formula": "K2LiMnO4", "space_group": "C2/m", "property": "phonon spectrum", "method": {"name": "harmonic phonons by finite displacements in r²SCAN+U", "program": "The DFT code for the forces and phonopy 4.13 for the interpolation, with our own scripts for the force constants and sums", "known_error": "In our tests of r²SCAN on magnetic insulators, mostly with a U, the highest optical frequency at Γ, without any longitudinal shift, was typically 1% from the measured one and at worst 35% (17 crystals), and the entropy, which lacks the spins' part, up to 22% too low (4)."}, "notes": ["The force constants are from frozen waves at 6 distinct wavevectors, on a superlattice that is at least 11 Å across.", "The LO–TO splitting is from Born charges and ε∞ found by perturbation theory with PBEsol+U, on the crystal as relaxed in PBEsol+U, with a U of 3.9 eV on Mn, so the longitudinal modes and the highest frequency are less sure than the rest.", "The optical frequencies at Γ are without the shift of the longitudinal modes.", "The sums over the modes are given whether or not the crystal survives to each temperature, and leave out anharmonicity, thermal expansion and the spins' part.", "An instability between the calculated wavevectors could be missed, as could a weak one to a uniform strain.", "The Debye temperature is that of a Debye spectrum with the same mean frequency, and can lie far from the usual one, which rests on the sound waves.", "The dispersion's lines are in the reciprocal axes of the conventional cell, and run from Γ up to the wave that doubles the primitive cell. A point with * is interpolated, which is least sure for the lowest branches, and can make a real mode imaginary. At ζ = 0 the longitudinal modes have their shift for that direction.", "Wavevectors q are in the reciprocal axes of the conventional cell.", "The remaining notes are on the crystal's structure and ground state.", "In our tests on oxides, the gap in r²SCAN with a U missed measured ones by 0.5 eV on average, and was about as often too wide as too narrow.", "r²SCAN+U can choose the wrong magnetic order, or give one to a crystal that really has none."], "caution": "The crystal's structure or ground state is in some doubt; see the notes after the results.", "structure": {"cell": {"a": 8.256, "b": 7.654, "c": 7.449, "beta": 90.48}, "sites": [["K", "4g", 0, 0.217, 0], ["K", "4i", 0.2997, 0, 0.3251], ["Li", "4h", 0, 0.1801, 0.5], ["Mn", "4i", 0.2855, 0, 0.7455], ["O", "4i", 0.0954, 0, 0.6564], ["O", "4i", 0.2768, 0, 0.9716], ["O", "8j", 0.115, 0.3208, 0.3276]], "relaxed_in": "r²SCAN+U (U = 1.7 eV on Mn)", "starting_structure": "a calculated one from the Open Quantum Materials Database"}, "values": {"has_imaginary_modes": false, "highest_frequency_cm-1": 873, "optical_frequencies_at_gamma_cm-1": [47, 70, 92, 95, 105, 108, 109, 113, 126, 127, 136, 141, 146, 155, 157, 170, 170, 173, 176, 181, 199, 302, 309, 310, 318, 322, 334, 334, 347, 357, 360, 375, 398, 447, 452, 467, 477, 754, 787, 790, 803, 810, 814, 830, 841], "highest_longitudinal_frequency_at_gamma_cm-1": 870, "frequencies_at_zone_boundary_cm-1": {"q = (1/2, 1/2, 0)": [40, 70, 71, 73, 92, 99, 104, 109, 112, 117, 118, 125, 132, 147, 149, 155, 158, 161, 162, 172, 179, 181, 191, 195, 302, 303, 310, 317, 325, 329, 329, 354, 359, 363, 376, 413, 445, 458, 478, 481, 766, 784, 800, 803, 812, 829, 829, 870], "q = (0, 0, 1/2)": [48, 53, 62, 70, 78, 89, 92, 98, 107, 110, 113, 125, 134, 139, 141, 148, 152, 156, 167, 168, 175, 181, 185, 209, 302, 310, 311, 316, 320, 326, 336, 350, 352, 364, 375, 402, 446, 452, 477, 515, 754, 788, 793, 807, 817, 828, 841, 873], "q = (1/2, 1/2, 1/2)": [56, 67, 84, 89, 97, 98, 99, 107, 109, 116, 124, 125, 132, 143, 148, 157, 163, 168, 168, 173, 182, 183, 185, 189, 301, 303, 308, 318, 321, 330, 334, 339, 348, 365, 377, 415, 450, 464, 467, 482, 764, 784, 788, 794, 827, 830, 838, 867], "q = (1, 0, 1/2)": [80, 91, 93, 95, 102, 102, 112, 117, 120, 122, 125, 133, 134, 138, 141, 142, 153, 163, 175, 177, 186, 190, 190, 194, 302, 303, 307, 311, 324, 330, 335, 339, 340, 355, 378, 428, 447, 458, 459, 486, 779, 786, 801, 807, 824, 826, 826, 858], "q = (1, 0, 0)": [81, 86, 92, 97, 97, 108, 112, 113, 118, 121, 125, 125, 126, 127, 136, 145, 151, 153, 178, 184, 193, 193, 194, 194, 297, 301, 302, 305, 312, 318, 333, 357, 359, 372, 377, 431, 443, 460, 462, 492, 782, 783, 792, 794, 824, 825, 831, 863]}, "dispersion_cm-1": {"(ζ, 0, 0)": {"ζ = 0": [0, 0, 0, 47, 71, 92, 100, 105, 108, 109, 124, 126, 127, 136, 141, 146, 155, 167, 170, 173, 176, 180, 185, 199, 303, 310, 318, 322, 334, 334, 337, 347, 357, 360, 375, 416, 447, 452, 471, 477, 787, 790, 801, 810, 814, 823, 841, 842], "ζ = 1/2*": [64, 65, 73, 79, 90, 94, 96, 102, 114, 115, 127, 130, 133, 135, 143, 147, 156, 163, 166, 170, 175, 179, 188, 202, 305, 307, 310, 316, 317, 336, 337, 354, 355, 360, 377, 426, 447, 455, 466, 484, 784, 786, 798, 805, 818, 820, 830, 857], "ζ = 1": [81, 86, 92, 97, 97, 108, 112, 113, 118, 121, 125, 125, 126, 127, 136, 145, 151, 153, 178, 184, 193, 193, 194, 194, 297, 301, 302, 305, 312, 318, 333, 357, 359, 372, 377, 431, 443, 460, 462, 492, 782, 783, 792, 794, 824, 825, 831, 863]}, "(0, ζ, 0)": {"ζ = 0": [0, 0, 0, 47, 71, 92, 95, 105, 109, 113, 114, 127, 129, 136, 146, 155, 157, 166, 169, 170, 176, 179, 181, 199, 302, 309, 314, 318, 322, 334, 334, 347, 360, 365, 375, 398, 452, 467, 477, 495, 754, 787, 790, 803, 814, 830, 841, 868], "ζ = 1/2*": [53, 61, 75, 91, 92, 100, 103, 104, 108, 117, 126, 130, 133, 135, 141, 151, 153, 159, 161, 178, 179, 186, 187, 194, 300, 303, 311, 315, 316, 328, 343, 345, 355, 366, 375, 418, 444, 460, 471, 492, 758, 791, 802, 804, 806, 828, 833, 870], "ζ = 1": [81, 86, 92, 97, 97, 108, 112, 113, 118, 121, 125, 125, 126, 127, 136, 145, 151, 153, 178, 184, 193, 193, 194, 194, 297, 301, 302, 305, 312, 318, 333, 357, 359, 372, 377, 431, 443, 460, 462, 492, 782, 783, 792, 794, 824, 825, 831, 863]}, "(0, 0, ζ)": {"ζ = 0": [0, 0, 0, 47, 71, 92, 98, 105, 108, 109, 115, 126, 127, 136, 141, 146, 155, 158, 170, 170, 173, 176, 199, 211, 302, 310, 312, 318, 322, 334, 337, 347, 357, 360, 375, 401, 447, 452, 477, 512, 754, 787, 790, 810, 814, 830, 841, 869], "ζ = 1/4*": [24, 36, 55, 56, 76, 89, 96, 99, 105, 106, 114, 125, 133, 136, 141, 150, 154, 160, 164, 166, 179, 181, 184, 214, 302, 309, 314, 317, 317, 331, 336, 349, 356, 361, 375, 401, 447, 452, 477, 514, 754, 787, 791, 808, 815, 829, 841, 871], "ζ = 1/2": [48, 53, 62, 70, 78, 89, 92, 98, 107, 110, 113, 125, 134, 139, 141, 148, 152, 156, 167, 168, 175, 181, 185, 209, 302, 310, 311, 316, 320, 326, 336, 350, 352, 364, 375, 402, 446, 452, 477, 515, 754, 788, 793, 807, 817, 828, 841, 873]}}, "density_of_states": {"bin_width_cm-1": 50, "percent_of_modes": [1, 11, 20, 17, 0, 0, 16, 6, 4, 6, 0, 0, 0, 0, 0, 6, 8, 2]}, "mean_frequency_cm-1": 324, "mean_frequency_by_element_cm-1": {"K": 128, "Li": 412, "Mn": 364, "O": 390}, "debye_temperature_of_the_mean_frequency_K": 622, "widest_gap_cm-1": 239, "branch_groups": [{"branches": 24, "range_cm-1": [0, 214], "kinetic_energy_percent": {"K": 49, "O": 37, "Mn": 12}}, {"branches": 11, "range_cm-1": [297, 379], "kinetic_energy_percent": {"O": 72, "Li": 15, "Mn": 12}}, {"branches": 1, "range_cm-1": [398, 436], "kinetic_energy_percent": {"Li": 69, "O": 20}}, {"branches": 4, "range_cm-1": [442, 515], "kinetic_energy_percent": {"Li": 82, "O": 15}}, {"branches": 8, "range_cm-1": [754, 873], "kinetic_energy_percent": {"O": 79, "Mn": 20}}], "zero_point_energy_meV_per_atom": 60.3, "vibrational_free_energy_meV_per_atom": {"50 K": 60, "100 K": 58, "200 K": 45, "298 K": 24, "600 K": -78, "1000 K": -268}, "vibrational_entropy_J_per_K_mol_atoms": {"50 K": 2.2, "100 K": 7.4, "200 K": 16.9, "298 K": 24.2, "600 K": 39.4, "1000 K": 51.6}, "isochoric_heat_capacity_J_per_K_mol_atoms": {"50 K": 4.8, "100 K": 10.6, "200 K": 16.7, "298 K": 19.8, "600 K": 23.2, "1000 K": 24.3}, "isochoric_specific_heat_at_298_K_J_per_g_K": 0.774, "mean_on_site_force_constant_N_per_m": {"K": 43, "Li": 73, "Mn": 690, "O": 213}, "rms_displacement_along_one_axis_at_298_K_Å": {"K": 0.132, "Li": 0.121, "Mn": 0.09, "O": 0.128}, "rms_displacement_along_one_axis_at_0_K_Å": {"K": 0.062, "Li": 0.082, "Mn": 0.042, "O": 0.069}, "rms_displacement_by_axis_at_298_K_Å": {"K": {"a": 0.133, "b": 0.141, "c": 0.12}, "Li": {"a": 0.129, "b": 0.11, "c": 0.122}, "Mn": {"a": 0.097, "b": 0.092, "c": 0.081}, "O": {"a": 0.137, "b": 0.126, "c": 0.12}}}, "ground_state": {"method": "r²SCAN+U", "program": "dft", "energy_above_hull_meV_per_atom": 11, "magnetic_order": "ferromagnetic", "kind_of_order_is_decided_in_this_method": false}, "notes_on_the_results": {"notes": ["The zone's boundary is listed only where a wave doubles the cell. The softest mode there has 38% of its kinetic energy on K, 36% on O and 24% on Mn.", "The forces are those of its calculated ferromagnetic order at 0 K.", "The remaining notes are on the crystal's structure and ground state.", "The magnetic order is undecided, since the lowest states are too close to rank with confidence.", "The gap depends on the order: in r²SCAN+U and on the same k-points, another state, with opposed spins and no net moment, has a gap that is 0.06 eV wider."]}, "run_times": {"this_property": ["r²SCAN+U single point, 122 runs (spin-polarised): from 20 s (16 atoms, 128 k-points) to 3.1 min (32 atoms, 64 k-points) on 16 vCPUs (Intel Xeon), summing to 2.4 h.", "PBEsol+U single point, 4 runs (16 atoms, spin-polarised): from 7 s (24 k-points, light settings) to 13 s (36 k-points) on 4 vCPUs (Intel Xeon), summing to 41 s.", "PBEsol+U single point (16 atoms, 192 k-points, spin-polarised): 32 s on 16 vCPUs (Intel Xeon).", "PBEsol+U search for the lowest filling of the orbitals, 2 runs (16 atoms, 16 k-points, spin-polarised, light settings): 7 to 10 s each on 4 vCPUs (Intel Xeon).", "PBEsol+U relaxation (16 atoms, 36 k-points, spin-polarised, 5 steps): 8 s on 16 vCPUs (Intel Xeon).", "PBEsol+U single point with band energies, 2 runs (16 atoms, 192 k-points, spin-polarised): 17 s (bands at 43 k-points) and 24 s (bands at 89 k-points) on 16 vCPUs (Intel Xeon).", "PBEsol+U DFPT permittivity and Born charges with their ground state (16 atoms, 64 k-points, further k-points of its own for the field's response, spin-polarised): 41 s on 16 vCPUs (Intel Xeon).", "phonopy, phonon spectrum and thermal properties from given force constants (16 atoms): 14 s on 4 vCPUs (Intel Xeon).", "phonopy, phonon density of states from given force constants (16 atoms): 5 s on 4 vCPUs (Intel Xeon).", "phonopy, phonon dispersion from given force constants (16 atoms): 2 s on 4 vCPUs (Intel Xeon).", "Together these used 39 vCPU-hours."]}}